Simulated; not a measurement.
{"formula": "Li2GaAlS4", "space_group": "I-4", "property": "band gap", "method": {"name": "HSE06, without phonons or spin–orbit coupling, but for the values that name the coupling", "program": "dft", "known_error": "In our tests on crystals other than halides to which it gave 4 to 6 eV, HSE06 missed 14 measured band gaps by 0.4 eV on average, nearly always too narrow, and 28 edges of absorption by as much, either way."}, "values": {"band_gap_eV": 4.57, "gap_type": "direct", "valence_top_at": "Γ", "conduction_bottom_at": "Γ", "least_direct_gap_eV": 4.57, "band_gap_with_spin_orbit_eV": 4.57}, "structure": {"cell": {"a": 5.576, "c": 10.235}, "sites": [["Li", "2a", 0, 0, 0], ["Li", "2c", 0, 0.5, 0.25], ["Ga", "2b", 0, 0, 0.5], ["Al", "2d", 0, 0.5, 0.75], ["S", "8g", 0.2254, 0.2514, 0.6263]], "relaxed_in": "r²SCAN", "starting_structure": "a calculated one from the Open Quantum Materials Database"}, "ground_state": {"method": "r²SCAN", "program": "dft", "energy_above_hull_meV_per_atom": 2, "band_gap_eV": 3.99, "magnetic_order": "none"}, "notes_on_the_results": {"notes": ["Spin–orbit coupling doesn't change the gap in r²SCAN on this structure, and so is taken not to change HSE06's."]}, "run_times": {"this_property": ["HSE06 single point with band energies (8 atoms, 32 k-points, bands at 2 k-points): 8 s on 16 vCPUs (AMD EPYC).", "r²SCAN+SOC single point with band energies (8 atoms, 4×4×4 k-mesh, with a search for the band edges over many further k-points): 10 s on 16 vCPUs (AMD EPYC).", "Together these used 4.8 vCPU-minutes.", "Of these, the runs added for a study of the band edges with spin–orbit coupling (methods run: r²SCAN+SOC) used 2.7 vCPU-minutes.", "A calculation may also rest on runs that weren't added for it."]}}